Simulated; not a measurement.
{"formula": "LaAuSn", "space_group": "P6_3mc", "property": "phonon-limited electrical resistivity", "method": {"name": "An attempt at harmonic phonons and their coupling to the electrons by linear response in r²SCAN, without spin–orbit coupling, and then at the Boltzmann equation, whose result our own script scales to the converged plasma energy", "program": "dft"}, "notes": ["The DFT code relaxed the crystal again in r²SCAN, where its volume is the same. Linear response gave its harmonic phonons and their coupling to the electrons, on a mesh that stands for a supercell 14 Å wide. The electrons' smearing of 0.4 eV, with which the phonons were calculated, can hide a weak charge-density wave. For the sums over the Fermi surface, the phonons and their coupling were interpolated onto a much denser mesh.", "Spin–orbit coupling is left out, which may matter with Au."], "caution": "Some of these results are doubtful; see the notes after them.", "structure": {"cell": {"a": 4.759, "c": 8.074}, "sites": [["La", "2a", 0, 0, 0], ["Au", "2b", "1/3", "2/3", 0.2037], ["Sn", "2b", "1/3", "2/3", 0.7754]], "relaxed_in": "r²SCAN", "starting_structure": "a calculated one from the Materials Project"}, "values": {"resistivity_300K_microohm_cm": null}, "ground_state": {"method": "r²SCAN", "program": "dft", "energy_above_hull_meV_per_atom": 0, "magnetic_order": "none"}, "notes_on_the_results": {"notes": ["No value is given. It is a semimetal or a poor metal, with a plasma energy of 0.8 eV in r²SCAN, whose few carriers depend too much on the functional and the mesh.", "Its Fermi surface has features that are too fine for the mesh. The run's numbers follow all the same. They may be far off.", "By the Boltzmann equation, phonons give a perfect crystal 43.5 μΩ cm at 300 K, as the inverse of its mean conductivity. It is 31.6 in the plane of a and b, and 175 along c.", "Carriers, in r²SCAN: a plasma energy of 0.79 eV, 0.18 states per eV per atom at the Fermi level, and a root mean square speed of 0.19 × 10⁶ m/s. The plasma energy is a root mean square over directions. It is 0.901 in the plane of a and b, and 0.489 along c.", "Scattering: λ = 0.57, and λ_tr = 0.24 with each collision counted by how much it turns the current. Half of λ_tr comes from phonons under 11.0 meV. The lifetime, by Drude's formula, is 181 fs.", "In μΩ cm, the resistivity is 1207 λ_tr over the square of the plasma energy in eV, times 0.98 for how fully 300 K excites the phonons, and times 0.09 for the rest: the current favours the states that scatter least, and the bands change within kT of the Fermi level. With only the temperature and the phonons' excitation changed, as in Ziman's formula, it rises by 0.344% per K at 300 K, and falls to 9.1 μΩ cm at 77 K, where that formula errs high. Half of the resistivity at 77 K comes from phonons under 10.8 meV.", "The mean free path, weighted by the current, is 138 nm. A square wire 8 nm wide along the best of three directions at right angles would have 361 μΩ cm, if its walls scatter every electron diffusely. Wires in other directions may differ: in our two tests on cubic metals, they gave up to 7% more in NiAl, and about twice as much in ReO₃.", "By Drude's formula, the resistivity is scaled from the plasma energy on the Fermi surface's mesh to the converged one. The mean free path isn't scaled, and its change with the mesh isn't given. With an eighth of the points on the mesh for the Fermi surface, the resistivity comes out 49% higher, and changes by up to 169% along single directions, and the wire's differs by 10%. That is usually mostly the coarser mesh's own error, and no error bar. The density of states on the mesh for the Fermi surface is 40% above the converged one, so λ is probably about as much too high. The figure that is given for the states at the Fermi level is the converged one, and not the mesh's. The phonons' own mesh wasn't refined. At q = (0.5, 0, 0) and q = (0.5, 0, 0.5) in the reciprocal axes of the cell that is given, where a distortion would double the primitive cell, the phonons are merely interpolated, so an instability there could be missed.", "The remaining notes are on the crystal's structure and ground state.", "The ground state's bands, in r²SCAN, touch or overlap only slightly, and that functional can close a real gap.", "Spin–orbit coupling takes the ground state's density of states at the Fermi level from 0.11 to 0.08 per eV per atom."], "on_the_method": {"known_error": "In our tests it gave 0.35 to 1.6 times the measured resistivities of 37 compounds, and typically 0.85 times. Those runs had passed the checks that this one failed."}}, "run_times": {"this_property": ["r²SCAN single point, 2 runs (6 atoms): 9 s (75 k-points) and 24 s (726 k-points) on 4 vCPUs (AMD EPYC).", "r²SCAN relaxation (6 atoms, 320 k-points, 2 steps): 17 s on 4 vCPUs (AMD EPYC).", "r²SCAN DFPT electron–phonon coupling with its ground state, Boltzmann resistivity and Eliashberg equations (6 atoms, 144 k-points, 18-point q-mesh, 3,888-point fine k- and q-mesh): 54 min on 16 vCPUs (AMD EPYC).", "Together these used 14 vCPU-hours."]}}